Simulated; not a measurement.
{"series": "X–H + H′₂ → X–H′ + HH′ (X is the site's own atom), at the dangling bond that H131 leaves in a stack of nitrided SiO₂ on Si(110), and in stacks of the same bonding, by the channel's share of Ge", "what_changes": "the channel's share of Ge", "about": "These values are gathered from the members' own records, and the series may have further members that aren't given here. A pair of members is compared in the methods that have both. The methods disagree on it if two put it in opposite orders, each by more than any stated margin, and it's otherwise too close to tell if one is within that margin. Signs are counted likewise. A percentage is null where the mean size is within the margin. Agreement between methods doesn't show that they're right.", "quantities": [{"quantity": "the barrier from the start, in eV", "methods_and_checks": ["Plane-wave PAW DFT, with waves that fade out about a cutoff of 510 eV and end at 561, the one k-point (¼, ¼, ¼) and 0.01 eV of Gaussian smearing. A learned potential proposed each route, and r²SCAN and HSE06 each relaxed its ends and its elastic band, unless a member's note says otherwise. The other hybrids are single points on HSE06's path, and the other functionals on r²SCAN's. Each member has its own lowest route, so the partner atoms can differ, as well as what the series changes. A route has a start and an end. Each is this route's own local minimum, with the reactants or the products side by side, and their lowest form can lie well under it. Against 10 measured activation energies of H₂'s reaction with dangling bonds and of the H's loss, with zero-point terms, HSE06 was 0.35 eV off on average (16% of their size). That missed our marks, but beat predicting no change between like cases. The others' mean misses were: HISS 0.36 eV (17%), r²SCAN 0.39 eV (18%). At the Si and Ge of a channel, its barriers counted from H₂ in the gas were on average 0.33 eV too low (21%), and its energies to free an H atom 0.48 eV too high (18%). Some of the measured barriers count from H₂ dissolved in the oxide, which could move that first error by 0.1 eV (6%) either way. Those are all in Si, SiGe, SiC or SiO₂, and no other material's, passivant's or step's energy was checked."], "members": [{"member": "0%: a dangling bond on N, backed by two Si, with Si", "HSE06": 3.21, "HISS": 3.38, "r²SCAN": 3.24, "r²SCAN+rVV10": 3.23, "RPBE": 3.21}, {"member": "25%: a dangling bond on N, backed by two Si, with Si₀.₇₅Ge₀.₂₅", "HSE06": 3.19, "HISS": 3.36, "r²SCAN": 3.23, "r²SCAN+rVV10": 3.22, "RPBE": 3.2}], "agreement": {"margin": 0.05, "all methods": {"on_each_member's_sign": {"agree": 2, "disagree": 0}, "on_each_pair's_order": {"agree": 0, "disagree": 0, "too_close_to_tell": 1}}, "HISS against HSE06": {"on_each_member's_sign": {"agree": 2, "disagree": 0}, "on_each_pair's_order": {"agree": 0, "disagree": 0, "too_close_to_tell": 1}, "mean_difference": 0.17, "mean_absolute_difference_as_percent_of_the_mean_size": 5.3, "mean_absolute_difference_in_changes_between_members_as_percent_of_their_mean_size": null}, "r²SCAN against HSE06": {"on_each_member's_sign": {"agree": 2, "disagree": 0}, "on_each_pair's_order": {"agree": 0, "disagree": 0, "too_close_to_tell": 1}, "mean_difference": 0.035, "mean_absolute_difference_as_percent_of_the_mean_size": 1.1, "mean_absolute_difference_in_changes_between_members_as_percent_of_their_mean_size": null}, "r²SCAN+rVV10 against HSE06": {"on_each_member's_sign": {"agree": 2, "disagree": 0}, "on_each_pair's_order": {"agree": 0, "disagree": 0, "too_close_to_tell": 1}, "mean_difference": 0.025, "mean_absolute_difference_as_percent_of_the_mean_size": 0.8, "mean_absolute_difference_in_changes_between_members_as_percent_of_their_mean_size": null}, "RPBE against HSE06": {"on_each_member's_sign": {"agree": 2, "disagree": 0}, "on_each_pair's_order": {"agree": 0, "disagree": 0, "too_close_to_tell": 1}, "mean_difference": 0.005, "mean_absolute_difference_as_percent_of_the_mean_size": 0.2, "mean_absolute_difference_in_changes_between_members_as_percent_of_their_mean_size": null}}}, {"quantity": "the reverse barrier, in eV", "methods_and_checks": ["Plane-wave PAW DFT, with waves that fade out about a cutoff of 510 eV and end at 561, the one k-point (¼, ¼, ¼) and 0.01 eV of Gaussian smearing. A learned potential proposed each route, and r²SCAN and HSE06 each relaxed its ends and its elastic band, unless a member's note says otherwise. The other hybrids are single points on HSE06's path, and the other functionals on r²SCAN's. Each member has its own lowest route, so the partner atoms can differ, as well as what the series changes. A route has a start and an end. Each is this route's own local minimum, with the reactants or the products side by side, and their lowest form can lie well under it. Against 10 measured activation energies of H₂'s reaction with dangling bonds and of the H's loss, with zero-point terms, HSE06 was 0.35 eV off on average (16% of their size). That missed our marks, but beat predicting no change between like cases. The others' mean misses were: HISS 0.36 eV (17%), r²SCAN 0.39 eV (18%). At the Si and Ge of a channel, its barriers counted from H₂ in the gas were on average 0.33 eV too low (21%), and its energies to free an H atom 0.48 eV too high (18%). Some of the measured barriers count from H₂ dissolved in the oxide, which could move that first error by 0.1 eV (6%) either way. Those are all in Si, SiGe, SiC or SiO₂, and no other material's, passivant's or step's energy was checked."], "members": [{"member": "0%: a dangling bond on N, backed by two Si, with Si", "HSE06": 3.21, "HISS": 3.38, "r²SCAN": 3.24, "r²SCAN+rVV10": 3.23, "RPBE": 3.21}, {"member": "25%: a dangling bond on N, backed by two Si, with Si₀.₇₅Ge₀.₂₅", "HSE06": 3.19, "HISS": 3.36, "r²SCAN": 3.23, "r²SCAN+rVV10": 3.22, "RPBE": 3.19}], "agreement": {"margin": 0.05, "all methods": {"on_each_member's_sign": {"agree": 2, "disagree": 0}, "on_each_pair's_order": {"agree": 0, "disagree": 0, "too_close_to_tell": 1}}, "HISS against HSE06": {"on_each_member's_sign": {"agree": 2, "disagree": 0}, "on_each_pair's_order": {"agree": 0, "disagree": 0, "too_close_to_tell": 1}, "mean_difference": 0.17, "mean_absolute_difference_as_percent_of_the_mean_size": 5.3, "mean_absolute_difference_in_changes_between_members_as_percent_of_their_mean_size": null}, "r²SCAN against HSE06": {"on_each_member's_sign": {"agree": 2, "disagree": 0}, "on_each_pair's_order": {"agree": 0, "disagree": 0, "too_close_to_tell": 1}, "mean_difference": 0.035, "mean_absolute_difference_as_percent_of_the_mean_size": 1.1, "mean_absolute_difference_in_changes_between_members_as_percent_of_their_mean_size": null}, "r²SCAN+rVV10 against HSE06": {"on_each_member's_sign": {"agree": 2, "disagree": 0}, "on_each_pair's_order": {"agree": 0, "disagree": 0, "too_close_to_tell": 1}, "mean_difference": 0.025, "mean_absolute_difference_as_percent_of_the_mean_size": 0.8, "mean_absolute_difference_in_changes_between_members_as_percent_of_their_mean_size": null}, "RPBE against HSE06": {"on_each_member's_sign": {"agree": 2, "disagree": 0}, "on_each_pair's_order": {"agree": 0, "disagree": 0, "too_close_to_tell": 1}, "mean_difference": 0.0, "mean_absolute_difference_as_percent_of_the_mean_size": 0.0, "mean_absolute_difference_in_changes_between_members_as_percent_of_their_mean_size": null}}}, {"quantity": "the reaction energy, in eV", "methods_and_checks": ["Plane-wave PAW DFT, with waves that fade out about a cutoff of 510 eV and end at 561, the one k-point (¼, ¼, ¼) and 0.01 eV of Gaussian smearing. A learned potential proposed each route, and r²SCAN and HSE06 each relaxed its ends and its elastic band, unless a member's note says otherwise. The other hybrids are single points on HSE06's path, and the other functionals on r²SCAN's. Each member has its own lowest route, so the partner atoms can differ, as well as what the series changes. A route has a start and an end. Each is this route's own local minimum, with the reactants or the products side by side, and their lowest form can lie well under it. Against 10 measured activation energies of H₂'s reaction with dangling bonds and of the H's loss, with zero-point terms, HSE06 was 0.35 eV off on average (16% of their size). That missed our marks, but beat predicting no change between like cases. The others' mean misses were: HISS 0.36 eV (17%), r²SCAN 0.39 eV (18%). At the Si and Ge of a channel, its barriers counted from H₂ in the gas were on average 0.33 eV too low (21%), and its energies to free an H atom 0.48 eV too high (18%). Some of the measured barriers count from H₂ dissolved in the oxide, which could move that first error by 0.1 eV (6%) either way. Those are all in Si, SiGe, SiC or SiO₂, and no other material's, passivant's or step's energy was checked."], "members": [{"member": "0%: a dangling bond on N, backed by two Si, with Si", "HSE06": 0.0, "HISS": 0.0, "r²SCAN": 0.0, "r²SCAN+rVV10": 0.0, "RPBE": 0.0}, {"member": "25%: a dangling bond on N, backed by two Si, with Si₀.₇₅Ge₀.₂₅", "HSE06": 0.0, "HISS": 0.0, "r²SCAN": 0.0, "r²SCAN+rVV10": 0.0, "RPBE": 0.0}], "agreement": {"margin": 0.05, "all methods": {"on_each_member's_sign": {"agree": 0, "disagree": 0, "too_close_to_tell": 2}, "on_each_pair's_order": {"agree": 0, "disagree": 0, "too_close_to_tell": 1}}, "HISS against HSE06": {"on_each_member's_sign": {"agree": 0, "disagree": 0, "too_close_to_tell": 2}, "on_each_pair's_order": {"agree": 0, "disagree": 0, "too_close_to_tell": 1}, "mean_difference": 0.0, "mean_absolute_difference_as_percent_of_the_mean_size": null, "mean_absolute_difference_in_changes_between_members_as_percent_of_their_mean_size": null}, "r²SCAN against HSE06": {"on_each_member's_sign": {"agree": 0, "disagree": 0, "too_close_to_tell": 2}, "on_each_pair's_order": {"agree": 0, "disagree": 0, "too_close_to_tell": 1}, "mean_difference": 0.0, "mean_absolute_difference_as_percent_of_the_mean_size": null, "mean_absolute_difference_in_changes_between_members_as_percent_of_their_mean_size": null}, "r²SCAN+rVV10 against HSE06": {"on_each_member's_sign": {"agree": 0, "disagree": 0, "too_close_to_tell": 2}, "on_each_pair's_order": {"agree": 0, "disagree": 0, "too_close_to_tell": 1}, "mean_difference": 0.0, "mean_absolute_difference_as_percent_of_the_mean_size": null, "mean_absolute_difference_in_changes_between_members_as_percent_of_their_mean_size": null}, "RPBE against HSE06": {"on_each_member's_sign": {"agree": 0, "disagree": 0, "too_close_to_tell": 2}, "on_each_pair's_order": {"agree": 0, "disagree": 0, "too_close_to_tell": 1}, "mean_difference": 0.0, "mean_absolute_difference_as_percent_of_the_mean_size": null, "mean_absolute_difference_in_changes_between_members_as_percent_of_their_mean_size": null}}}, {"quantity": "the top's height over the separated reactants, with the site neutral, any molecule in the gas and any carrier at the band edge of the material that each member names, in eV", "methods_and_checks": ["Plane-wave PAW DFT, with waves that fade out about a cutoff of 510 eV and end at 561, the one k-point (¼, ¼, ¼) and 0.01 eV of Gaussian smearing. A learned potential proposed each route, and r²SCAN and HSE06 each relaxed its ends and its elastic band, unless a member's note says otherwise. The other hybrids are single points on HSE06's path, and the other functionals on r²SCAN's. Each member has its own lowest route, so the partner atoms can differ, as well as what the series changes. A route has a start and an end. Each is this route's own local minimum, with the reactants or the products side by side, and their lowest form can lie well under it. Against 10 measured activation energies of H₂'s reaction with dangling bonds and of the H's loss, with zero-point terms, HSE06 was 0.35 eV off on average (16% of their size). That missed our marks, but beat predicting no change between like cases. The others' mean misses were: HISS 0.36 eV (17%), r²SCAN 0.39 eV (18%). At the Si and Ge of a channel, its barriers counted from H₂ in the gas were on average 0.33 eV too low (21%), and its energies to free an H atom 0.48 eV too high (18%). Some of the measured barriers count from H₂ dissolved in the oxide, which could move that first error by 0.1 eV (6%) either way. Those are all in Si, SiGe, SiC or SiO₂, and no other material's, passivant's or step's energy was checked."], "members": [{"member": "0%: a dangling bond on N, backed by two Si, with Si", "HSE06": 3.56, "HISS": 3.69, "r²SCAN": 3.53, "r²SCAN+rVV10": 3.41, "RPBE": 3.84}, {"member": "25%: a dangling bond on N, backed by two Si, with Si₀.₇₅Ge₀.₂₅", "HSE06": 3.55, "HISS": 3.67, "r²SCAN": 3.53, "r²SCAN+rVV10": 3.41, "RPBE": 3.85}], "agreement": {"margin": 0.05, "all methods": {"on_each_member's_sign": {"agree": 2, "disagree": 0}, "on_each_pair's_order": {"agree": 0, "disagree": 0, "too_close_to_tell": 1}}, "HISS against HSE06": {"on_each_member's_sign": {"agree": 2, "disagree": 0}, "on_each_pair's_order": {"agree": 0, "disagree": 0, "too_close_to_tell": 1}, "mean_difference": 0.125, "mean_absolute_difference_as_percent_of_the_mean_size": 3.5, "mean_absolute_difference_in_changes_between_members_as_percent_of_their_mean_size": null}, "r²SCAN against HSE06": {"on_each_member's_sign": {"agree": 2, "disagree": 0}, "on_each_pair's_order": {"agree": 0, "disagree": 0, "too_close_to_tell": 1}, "mean_difference": -0.025, "mean_absolute_difference_as_percent_of_the_mean_size": 0.7, "mean_absolute_difference_in_changes_between_members_as_percent_of_their_mean_size": null}, "r²SCAN+rVV10 against HSE06": {"on_each_member's_sign": {"agree": 2, "disagree": 0}, "on_each_pair's_order": {"agree": 0, "disagree": 0, "too_close_to_tell": 1}, "mean_difference": -0.145, "mean_absolute_difference_as_percent_of_the_mean_size": 4.1, "mean_absolute_difference_in_changes_between_members_as_percent_of_their_mean_size": null}, "RPBE against HSE06": {"on_each_member's_sign": {"agree": 2, "disagree": 0}, "on_each_pair's_order": {"agree": 0, "disagree": 0, "too_close_to_tell": 1}, "mean_difference": 0.29, "mean_absolute_difference_as_percent_of_the_mean_size": 8.2, "mean_absolute_difference_in_changes_between_members_as_percent_of_their_mean_size": null}}}]}